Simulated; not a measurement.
{"formula": "PdHBr4", "space_group": "C2/c", "property": "orbital make-up of the electronic states", "method": {"name": "r²SCAN+rVV10, with Löwdin's projections of the states", "program": "our DFT code", "known_error": "In our tests on 61 crystals, our DFT code and VASP agreed within 0.05 eV on a centre and 1 point on a share nine times in ten, but another choice of orbitals often changes a share by 10 to 60% of itself, and typically moves a centre by 0.1 eV, or by 0.3 for an early metal's d and 0.7 for a metal's p."}, "notes": ["Our DFT code projects the states on free atoms' orbitals, made orthogonal by Löwdin's method, and our own script averages over energy, so counts and shares are approximate.", "A shell's centre is the mean energy of the middle 80% of its filled states, over all its element's atoms, and its marks are the means around their 10% and 90% points. Its count includes its share of the bonds, so a formally empty shell has one too.", "Energies are from the Fermi level, and states are counted down to −12 eV, or −17 for Br 4p. A shell may have gaps between its marks, so its centre is a mean and needn't be a level. Weight in a distant band can pull a mark far out, and the centre too.", "Densities of states are of both spins, and are converged to about 5%, except beside narrow peaks and in dips. Those at the Fermi level are averaged over about 0.1 eV, so beside a steep edge they take in its tail.", "The rest of the states lies in shells that aren't named, such as most elements' outer s, or in no orbital, as between the atoms. Most metals' empty p shells aren't projected on, so their neighbours' counts and shares take in part of that weight.", "These states are calculated without spin–orbit coupling, which would split Br 4p.", "The remaining notes are on the crystal's structure and ground state.", "Without a U, r²SCAN+rVV10 can turn an insulating oxide or halide with moments into a metal.", "r²SCAN+rVV10 can give a metal moments that are too large, or that the real one lacks, and can choose the wrong order."], "caution": "The crystal's structure or ground state is in some doubt; see the notes after the results.", "values": {"filled_shells": {"Pd 4d": {"electrons_per_atom": 8.7, "centre_eV": -3.56, "lower_mark_eV": -5.2, "upper_mark_eV": -1.5}, "H 1s": {"electrons_per_atom": 0.6, "centre_eV": -6.19, "lower_mark_eV": -6.4, "upper_mark_eV": -4.4}, "Br 4p": {"electrons_per_atom": 5.2, "centre_eV": -2.84, "lower_mark_eV": -5.4, "upper_mark_eV": -1.2}}, "states_at_the_fermi_level_per_eV_per_atom": 0.28, "mean_states_per_eV_per_atom_in_ranges_from_the_fermi_level": {"−1.5 to 0 eV": 0.53, "−0.3 to 0 eV": 0.38, "0 to 0.3 eV": 0.31, "0 to 1.5 eV": 0.33}, "shares_at_the_fermi_level_percent": {"Br 4p": 66, "Pd 4d": 31, "the rest": 3}, "states_at_the_fermi_level_per_eV_per_atom_of_its_element": {"Pd 4d": 0.52, "H 1s": 0.001, "Br 4p": 0.28}}, "structure": {"cell": {"a": 5.978, "b": 17.422, "c": 6.454, "beta": 97.56}, "sites": [["Pd", "4e", 0, 0.054, 0.25], ["H", "4e", 0, 0.6542, 0.25], ["Br", "8f", 0.2389, 0.1602, 0.1095], ["Br", "8f", 0.2409, 0.0513, 0.5931]], "relaxed_in": "r²SCAN+rVV10", "starting_structure": "a calculated one from the Alexandria database"}, "ground_state": {"method": "r²SCAN+rVV10", "program": "our DFT code", "energy_above_hull_meV_per_atom": 79, "magnetic_order": "ferromagnetic", "kind_of_order_is_decided_in_this_method": false}, "notes_on_the_results": {"notes": ["Within 1.5 eV of the Fermi level the density of states, per eV and atom and averaged over about 0.1 eV, is highest (1.85) at the lower end of that range. Within 1.5 eV of the Fermi level it is lowest (0.000) at the upper end of that range.", "The remaining notes are on the crystal's structure and ground state.", "The magnetic order is undecided, since the lowest states are too close to rank with confidence."]}, "run_times": {"this_property": ["Our DFT code, r²SCAN+rVV10 single point with density of states (12 atoms, 294 k-points, 1,584-point k-mesh for the density of states, spin-polarised): 3.5 min on 16 vCPUs (Intel Xeon)."]}}